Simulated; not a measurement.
{"formula": "Zr3RhIr2Ga3", "space_group": "P-62m", "property": "orbital make-up of the electronic states", "method": {"name": "r²SCAN, with Löwdin's projections of the states", "program": "our DFT code", "known_error": "In our tests on 61 crystals, our DFT code and VASP agreed within 0.05 eV on a centre and 1 point on a share nine times in ten, but another choice of orbitals often changes a share by 10 to 60% of itself, and typically moves a centre by 0.1 eV, or by 0.3 for an early metal's d and 0.7 for a metal's p."}, "notes": ["Our DFT code projects the states on free atoms' orbitals, made orthogonal by Löwdin's method, and our own script averages over energy, so counts and shares are approximate.", "A shell's centre is the mean energy of the middle 80% of its filled states, over all its element's atoms, and its marks are the means around their 10% and 90% points. Its count includes its share of the bonds, so a formally empty shell has one too.", "Energies are from the Fermi level, and states are counted down to −12 eV, or −17 for Zr 4d, Ga 4s and Ga 4p. A shell may have gaps between its marks, so its centre is a mean and needn't be a level. Weight in a distant band can pull a mark far out, and the centre too.", "Densities of states are of both spins, and are converged to about 5%, except beside narrow peaks and in dips. Those at the Fermi level are averaged over about 0.1 eV, so beside a steep edge they take in its tail.", "The rest of the states lies in shells that aren't named, such as most elements' outer s, or in no orbital, as between the atoms. Most metals' empty p shells aren't projected on, so their neighbours' counts and shares take in part of that weight.", "These states are calculated without spin–orbit coupling, which would split Ir 5d."], "structure": {"cell": {"a": 7.226, "c": 3.395}, "sites": [["Zr", "3f", 0.3983, 0, 0], ["Rh", "1a", 0, 0, 0], ["Ir", "2d", "1/3", "2/3", 0.5], ["Ga", "3g", 0.733, 0, 0.5]], "relaxed_in": "r²SCAN", "starting_structure": "a calculated one from the Open Quantum Materials Database"}, "values": {"filled_shells": {"Zr 4d": {"electrons_per_atom": 2.9, "centre_eV": -2.75, "lower_mark_eV": -5.8, "upper_mark_eV": -0.5}, "Rh 4d": {"electrons_per_atom": 8.3, "centre_eV": -2.77, "lower_mark_eV": -4.6, "upper_mark_eV": -1.2}, "Ir 5d": {"electrons_per_atom": 8.0, "centre_eV": -3.21, "lower_mark_eV": -4.6, "upper_mark_eV": -1.6}, "Ga 4s": {"electrons_per_atom": 1.1, "centre_eV": -7.02, "lower_mark_eV": -8.7, "upper_mark_eV": -2.6}, "Ga 4p": {"electrons_per_atom": 2.3, "centre_eV": -3.08, "lower_mark_eV": -6.1, "upper_mark_eV": -0.5}}, "states_at_the_fermi_level_per_eV_per_atom": 0.48, "mean_states_per_eV_per_atom_in_ranges_from_the_fermi_level": {"−1.5 to 0 eV": 0.59, "−0.3 to 0 eV": 0.46, "0 to 0.3 eV": 0.55, "0 to 1.5 eV": 0.43}, "shares_at_the_fermi_level_percent": {"Zr 4d": 35, "Ga 4p": 26, "Ir 5d": 17, "Rh 4d": 13, "Ga 4s": 1, "the rest": 8}, "states_at_the_fermi_level_per_eV_per_atom_of_its_element": {"Zr 4d": 0.5, "Rh 4d": 0.55, "Ir 5d": 0.36, "Ga 4s": 0.019, "Ga 4p": 0.38}}, "ground_state": {"method": "r²SCAN", "program": "our DFT code", "energy_above_hull_meV_per_atom": 0, "magnetic_order": "none"}, "notes_on_the_results": {"notes": ["Within 1.5 eV of the Fermi level the density of states, per eV and atom and averaged over about 0.1 eV, is highest (0.95) at +1.45 eV. Within 1.5 eV of the Fermi level it is lowest (0.21) at +0.60 eV."]}, "run_times": {"this_property": ["Our DFT code, r²SCAN single point with density of states (9 atoms, 396 k-points, 2,299-point k-mesh for the density of states): 23 s on 16 vCPUs (AMD EPYC)."]}}